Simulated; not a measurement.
{"formula": "ScCo6Ga6", "space_group": "Immm", "property": "relaxed structure and formation energy", "method": {"name": "r²SCAN", "program": "dft", "known_error": "On magnetic metals in our tests, it missed measured formation enthalpies by 0.08 eV per atom and volumes by 2% on average. Its competing phases and elements may have used any of our builds. Put on one zero, their energies agreed within 0.13 meV per atom in nine of ten, but about one magnetic run in fifty ended in another state."}, "notes": ["A learned potential took the relaxation's first steps, and DFT finished it. No distortion of lower symmetry was looked for, except any that an order of spins or orbitals brings, so the crystal may be unstable against one.", "The hull is built from a list of measured and predicted phases of these elements, in the same method. Most of those were relaxed by a learned potential and then loosely by DFT, which in a few left the potential's cell as it was.", "In our tests the cohesive energies of 22 transition metals missed by 0.4 eV per atom on average, and a compound carries its elements' errors in proportion.", "The states at the Fermi level are averaged over about 0.1 eV.", "A label such as Co1 counts that element's sites, in the structure's order.", "The formation energy is relative to hcp Sc (ferromagnetic in r²SCAN, unlike the real metal; the moments lower that metal by about 40 meV per Sc atom), ferromagnetic fcc Co (lower in r²SCAN than its usual form) and α-Ga.", "r²SCAN puts the magnetic metals Cr, Fe and Co too low in energy beside many of their compounds, so one that has been made can seem unstable, most of all where that element is among its competing phases. In our tests, the formation energies of CoSb, Co₂P, Zr₂Co, HfCo₂, FeGe, FeSi and Cr₃Si lay about 0.1 to 0.2 eV per atom above measured ones, but those of Pt's alloys with Cr or Fe (CrPt₃, FePt, FePt₃ and Fe₃Pt) lay about as far below.", "r²SCAN can give a metal moments that are too large, or that the real one lacks, and can choose the wrong order."], "structure": {"cell": {"a": 4.924, "b": 8.344, "c": 8.456}, "sites": [["Sc", "2a", 0, 0, 0], ["Co", "4h", 0, 0.2604, 0.5], ["Co", "8k", 0.25, 0.25, 0.25], ["Ga", "4g", 0, 0.3403, 0], ["Ga", "4i", 0, 0, 0.3432], ["Ga", "4j", 0.5, 0, 0.1833]], "relaxed_in": "r²SCAN", "before_relaxation": {"source": "a calculated one from the Alexandria database", "space_group": "Immm", "cell": {"a": 5.01, "b": 8.101, "c": 8.544}, "sites": [["Sc", "2a", 0, 0, 0], ["Co", "4h", 0, 0.2595, 0.5], ["Co", "8k", 0.25, 0.25, 0.25], ["Ga", "4g", 0, 0.3356, 0], ["Ga", "4i", 0, 0, 0.3405], ["Ga", "4j", 0.5, 0, 0.1785]]}}, "values": {"formation_energy_eV_per_atom": -0.297, "energy_above_hull_meV_per_atom": 0, "cohesive_energy_eV_per_atom": 4.1, "band_gap_eV": 0.0, "states_at_fermi_level_per_eV_per_atom": 0.5, "unenhanced_sommerfeld_coefficient_mJ_per_K2_per_mol_of_atoms": 1.17, "density_g_per_cm3": 7.81, "volume_Å3_per_atom": 13.36, "magnetic_order": "antiferromagnetic", "kind_of_order_is_decided_in_this_method": true, "net_moment_μB_per_formula_unit": 0.0, "dimensions_of_bonding": 3, "is_polar": false, "nearest_neighbours_Å": {"Co–Co": 2.45, "Co–Ga": 2.49, "Sc–Ga": 2.84}, "neighbours": {"Sc": "8 Ga (2 at 2.84, 2 at 2.90 and 4 at 2.91 Å) and 12 Co (4 at 3.17 and 8 at 3.22 Å)", "Co1": "4 Co at 2.45 Å, 6 Ga (2 at 2.53, 2 at 2.55 and 2 at 2.60 Å) and 2 Sc at 3.17 Å [distorted icosahedron]", "Co2": "4 Co (2 at 2.45 and 2 at 2.46 Å), 6 Ga (2 at 2.49, 2 at 2.55 and 2 at 2.56 Å) and 2 Sc at 3.22 Å [icosahedron]", "Ga1": "6 Co (4 at 2.56 and 2 at 2.60 Å), 7 Ga (1 at 2.66, 2 at 2.99 and 4 at 3.10 Å) and 1 Sc at 2.84 Å", "Ga2": "6 Co at 2.55 Å, 7 Ga (1 at 2.65, 2 at 2.81 and 4 at 3.10 Å) and 1 Sc at 2.90 Å", "Ga3": "6 Co (4 at 2.49 and 2 at 2.53 Å), 5 Ga (2 at 2.81, 2 at 2.99 and 1 at 3.10 Å) and 2 Sc at 2.91 Å"}, "lowest_mixture_of_other_formulas": [{"formula": "CoGa", "space_group": "Pm-3m", "share_of_atoms": 0.667, "formation_energy_eV_per_atom": -0.189, "structure_is_from": "the Materials Project"}, {"formula": "Sc3CoGa5", "space_group": "P-62m", "share_of_atoms": 0.231, "formation_energy_eV_per_atom": -0.651, "structure_is_by_analogy": true}, {"formula": "Co", "share_of_atoms": 0.103}], "energy_above_that_mixture_meV_per_atom": -21}, "notes_on_the_results": {"notes": ["Learned potentials relaxed some other structures of this formula and put them higher, and DFT didn't calculate them. The nearest is in space group Fmmm, and is estimated to lie about 210 meV per atom higher.", "The relaxed crystal is itself among the listed phases, one built by analogy with a form of ScFe₆Ga₆."]}, "run_times": {"relaxation_and_ground_state": ["The learned potential PET-OMat, first guess at the structure, which DFT may not use (13 atoms): 14 s on 4 vCPUs (AMD EPYC).", "r²SCAN single point, 5 runs (13 atoms): from 14 s (180 k-points, light settings) to 94 s (180 k-points, spin-polarised, light settings) on 4 vCPUs (AMD EPYC), summing to 3.2 min.", "r²SCAN single point, 17 runs (spin-polarised): from 11 s (13 atoms, 256 k-points, light settings) to 49 s (26 atoms, 128 k-points, light settings) on 16 vCPUs (AMD EPYC), summing to 6.8 min.", "r²SCAN relaxation, 5 runs (spin-polarised): from 26 s (13 atoms, 256 k-points, 6 steps) to 73 s (26 atoms, 128 k-points, 7 steps) on 16 vCPUs (AMD EPYC), summing to 4.0 min.", "r²SCAN single point (13 atoms, 180 k-points, spin-polarised, light settings): 5.2 min on 16 vCPUs (AMD EPYC).", "r²SCAN single point with band energies (26 atoms, 250 k-points, bands at 137 k-points, spin-polarised): 1.7 min on 16 vCPUs (AMD EPYC).", "Together these used 5.0 vCPU-hours."]}}